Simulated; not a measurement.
{"formula": "La2CuN2F2", "space_group": "I4/mmm", "property": "orbital make-up of the electronic states", "method": {"name": "r²SCAN, with Löwdin's projections of the states", "program": "our DFT code", "known_error": "In our tests on 61 crystals, our DFT code and VASP agreed within 0.05 eV on a centre and 1 point on a share nine times in ten, but another choice of orbitals often changes a share by 10 to 60% of itself, and typically moves a centre by 0.1 eV, or by 0.3 for an early metal's d and 0.7 for a metal's p."}, "notes": ["Our DFT code projects the states on free atoms' orbitals, made orthogonal by Löwdin's method, and our own script averages over energy, so counts and shares are approximate.", "A shell's centre is the mean energy of the middle 80% of its filled states, over all its element's atoms, and its marks are the means around their 10% and 90% points. Its count includes its share of the bonds, so a formally empty shell has one too.", "What a shell has below the lowest energy that is counted, as in the 2s bands of N, O and F, is left out, so its count can be short.", "Energies are from the Fermi level, and states are counted down to −12 eV. A shell may have gaps between its marks, so its centre is a mean and needn't be a level. Weight in a distant band can pull a mark far out, and the centre too.", "Densities of states are of both spins, and are converged to about 5%, except beside narrow peaks and in dips. Those at the Fermi level are averaged over about 0.1 eV, so beside a steep edge they take in its tail.", "The rest of the states lies in shells that aren't named, such as most elements' outer s, or in no orbital, as between the atoms. Most metals' empty p shells aren't projected on, so their neighbours' counts and shares take in part of that weight.", "The d shell of La is wide enough to take in part of the neighbours' states, so its weight in the filled states and at the Fermi level can be too high.", "The f shell of La is empty in the free atom, so its count is mixed in from other states, and its weight in the filled states and at the Fermi level depends much on the projection."], "structure": {"cell": {"a": 4.007, "c": 13.002}, "sites": [["La", "4e", 0, 0, 0.3767], ["Cu", "2a", 0, 0, 0], ["N", "4c", 0, 0.5, 0], ["F", "4d", 0, 0.5, 0.25]], "relaxed_in": "r²SCAN", "starting_structure": "a calculated one from the Materials Project"}, "values": {"filled_shells": {"La 5d": {"electrons_per_atom": 1.2, "centre_eV": -4.07, "lower_mark_eV": -7.4, "upper_mark_eV": -1.5}, "La 4f": {"electrons_per_atom": 0.2, "centre_eV": -2.91, "lower_mark_eV": -6.9, "upper_mark_eV": -1.0}, "Cu 3d": {"electrons_per_atom": 9.3, "centre_eV": -3.53, "lower_mark_eV": -4.8, "upper_mark_eV": -1.5}, "N 2p": {"electrons_per_atom": 4.1, "centre_eV": -2.95, "lower_mark_eV": -5.4, "upper_mark_eV": -1.3}, "F 2p": {"electrons_per_atom": 5.5, "centre_eV": -7.01, "lower_mark_eV": -7.6, "upper_mark_eV": -6.4}}, "states_at_the_fermi_level_per_eV_per_atom": 0.11, "mean_states_per_eV_per_atom_in_ranges_from_the_fermi_level": {"−1.5 to 0 eV": 0.25, "−0.3 to 0 eV": 0.091, "0 to 0.3 eV": 0.12, "0 to 1.5 eV": 0.19}, "shares_at_the_fermi_level_percent": {"N 2p": 36, "Cu 3d": 26, "La 5d": 20, "La 4f": 5, "F 2p": 1, "the rest": 11}, "states_at_the_fermi_level_per_eV_per_atom_of_its_element": {"La 5d": 0.077, "La 4f": 0.017, "Cu 3d": 0.19, "N 2p": 0.14, "F 2p": 0.005}}, "ground_state": {"method": "r²SCAN", "program": "our DFT code", "energy_above_hull_meV_per_atom": 128, "magnetic_order": "none"}, "notes_on_the_results": {"notes": ["Within 1.5 eV of the Fermi level the density of states, per eV and atom and averaged over about 0.1 eV, is highest (1.04) at the lower end of that range. Within 1.5 eV of the Fermi level it is lowest (0.088) at −0.15 eV."]}, "run_times": {"this_property": ["Our DFT code, r²SCAN single point with density of states (7 atoms, 9×9×9 k-mesh, 17×17×17 k-mesh for the density of states): 13 s on 16 vCPUs (AMD EPYC)."]}}